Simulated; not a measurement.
{"formula": "Rb2Sr2US6", "space_group": "C2/m", "property": "refractive index and optical absorption", "method": {"name": "r²SCAN+rVV10 by independent particles, moved to HSE06's gap, without excitons, local fields, phonons or spin–orbit coupling", "program": "dft", "known_error": "In our tests on 54 crystals with direct gaps over 1.2 eV, it missed the refractive index measured below the gap by 3% on average, while Abbe numbers were about a quarter too high, and absorption near the edge was often only half the measured."}, "notes": ["The onsets share the error of HSE06's gap. In our three tests on gaps that end in an empty f level, HSE06 without spin–orbit coupling lay 0 to 1.1 eV above the measured optical gap.", "Coordinates of k are in the reciprocal axes of the conventional cell.", "The remaining notes are on the crystal's structure and ground state.", "The gap in r²SCAN+rVV10 is typically 20 to 30% too narrow, by our tests.", "With spin–orbit coupling a gap in r²SCAN+rVV10 is usually too narrow, so it needn't be nearer the real one than the gap without."], "caution": "Some of these results are doubtful; see the notes after them.", "structure": {"cell": {"a": 7.329, "b": 12.372, "c": 8.024, "beta": 108.38}, "sites": [["Rb", "4g", 0, 0.1773, 0], ["Sr", "4h", 0, 0.3358, 0.5], ["U", "2c", 0, 0, 0.5], ["S", "4i", 0.2194, 0, 0.3061], ["S", "8j", 0.2127, 0.1474, 0.6931]], "relaxed_in": "r²SCAN+rVV10", "starting_structure": "a calculated one from the Alexandria database"}, "values": {"refractive_index_at_long_wavelengths": 2.09, "electronic_permittivity": 4.36, "refractive_index_at_589_nm": 2.24, "refractive_index_at_589_nm_by_polarisation": {"nearly perpendicular to the ab plane": 2.16, "at 7° from a": 2.27, "along b": 2.3}, "birefringence_at_long_wavelengths": 0.094, "birefringence_at_589_nm": 0.139, "abbe_number": null, "onset_of_direct_absorption_at_1_per_μm_eV": 2.83, "onset_above_band_gap_eV": 0.38, "onset_of_direct_absorption_at_10_per_μm_eV": 2.93, "direct_absorption_at_589_nm_per_μm": 0, "efficiency_of_an_ideal_solar_cell_0.5_μm_thick_by_direct_absorption_percent": 7.2}, "ground_state": {"method": "r²SCAN+rVV10", "program": "dft", "energy_above_hull_meV_per_atom": 51, "magnetic_order": "none"}, "notes_on_the_results": {"notes": ["Every transition is moved up by 1.19 eV, which makes the least direct gap 2.45 eV, as in HSE06. That is also its band gap, to within 0.02 eV.", "The transition across r²SCAN+rVV10's least direct gap, at the zone-boundary point k = (0, 1, 0), is forbidden or nearly so: its Kane energy 2|p|²/m is under 0.01 eV. The first transition at that point whose mean Kane energy is 1 eV or more lies 3.03 eV higher.", "Direct absorption that is under 1 per μm, but can still matter in a thick piece, begins at the least direct gap of 2.45 eV.", "The polarisations' onsets lie close together: their spread, from where one reaches 1 per μm to where all do, is 0.07 eV.", "Up to 9 eV, the mean ε₂, smoothed by 0.1 eV, has 5 peaks, of which the lowest in energy and the most prominent are 3.6 at 3.3 eV, 3.0 at 3.8 eV, 7.8 at 5.6 eV and 3.5 at 6.8 eV.", "The mean index rises by 0.1800 from 656 to 486 nm, for an Abbe number of 6.9, which doesn't count, since the crystal absorbs at or near those wavelengths.", "Sunlight (AM1.5G) offers 6.9 mA/cm² above the band gap of 2.44 eV, of which a film 500 nm thick on a mirror, with no reflection at its front, absorbs 3.7. With only the radiative loss of a perfect absorber with that gap, a film's efficiency would be 7.2%.", "With an empty 5f shell, the real absorption can begin far under HSE06's gap. UO₃'s begins about 1 eV under it (Wei et al., Chem. Sci. 16, 6744, 2025), and uranyl salts absorb from 2.5 eV (Skrodzki et al., Sci. Rep. 8, 11629, 2018), though our HSE06 gives UO₂F₂ a gap of 5.0 eV. If p, d or f levels of uranium form a band edge, spin–orbit coupling mixes them, which can brighten a weak or forbidden transition, though not one that parity forbids. r²SCAN+rVV10 misplaces the f levels of uranium, so the transitions from or to them are unreliable.", "Spin–orbit coupling, which is left out, narrows the least direct gap by 0.20 eV, and may move the onsets by as much."]}, "run_times": {"this_property": ["HSE06 single point with band energies (11 atoms, 45 k-points, bands at 6 k-points): 2.7 min on 16 vCPUs (AMD EPYC).", "r²SCAN+rVV10 single point with independent-particle optics (11 atoms, 48 k-points, 127 bands, k·p interpolation between the k-points): 71 s on 4 vCPUs (AMD EPYC).", "r²SCAN+rVV10 single point with independent-particle optics (11 atoms, 48 k-points, 1 k-point for the optics, 41 empty bands): 40 s on 4 vCPUs (AMD EPYC).", "Together these used 50 vCPU-minutes."]}}